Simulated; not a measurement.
{"formula": "Cs2ZrMo3O12", "space_group": "C2/c", "property": "electric field gradients and quadrupole couplings", "method": {"name": "r²SCAN", "program": "dft", "known_error": "In our tests on 74 crystals, 83 quadrupole couplings of various elements lay typically 10% from the measured ones, and within 25% four times in five, though small ones can be far off."}, "notes": ["The gradients are for atoms at rest. Vzz is the tensor's principal value of largest size. A coupling is the size of eQVzz/h, for the isotope's tabulated quadrupole moment Q (Stone, IAEA, INDC(NDS)-0833, 2021). A site's number counts its element's sites in the structure's order.", "The remaining notes are on the crystal's structure and ground state.", "In a wide-gap oxide of Ti, V, Nb, Ta, Mo or W, the gap in r²SCAN is typically 0 to 15% below the measured edge of absorption, by our tests."], "caution": "Some of these results are doubtful; see the notes after them.", "values": {"sites": {"Cs": {"Vzz_1e21_V_per_m2": 3.64, "asymmetry": 0.63, "isotope": "133Cs", "quadrupole_coupling_size_MHz": 0.302, "highest_NQR_line_MHz": 0.062}, "Zr": {"Vzz_1e21_V_per_m2": 3.61, "asymmetry": 0.91, "isotope": "91Zr", "quadrupole_coupling_size_MHz": 15.4, "highest_NQR_line_MHz": 4.12}, "Mo1": {"Vzz_1e21_V_per_m2": 1.37, "asymmetry": 0.95, "isotope": "95Mo", "quadrupole_coupling_size_MHz": 0.726, "highest_NQR_line_MHz": 0.194}, "Mo2": {"Vzz_1e21_V_per_m2": 5.27, "asymmetry": 0.76, "isotope": "95Mo", "quadrupole_coupling_size_MHz": 2.8, "highest_NQR_line_MHz": 0.772}, "O1": {"Vzz_1e21_V_per_m2": 3.27, "asymmetry": 0.75, "Vzz_axis": "towards a neighbouring Mo", "isotope": "17O", "quadrupole_coupling_size_MHz": 2.02, "highest_NQR_line_MHz": 0.558}, "O2": {"Vzz_1e21_V_per_m2": -2.16, "asymmetry": 0.16, "Vzz_axis": "at 81° to its shortest bond (to Mo)", "isotope": "17O", "quadrupole_coupling_size_MHz": 1.34, "highest_NQR_line_MHz": 0.4}, "O3": {"Vzz_1e21_V_per_m2": 3.23, "asymmetry": 0.6, "Vzz_axis": "towards a neighbouring Mo", "isotope": "17O", "quadrupole_coupling_size_MHz": 2.0, "highest_NQR_line_MHz": 0.565}, "O4": {"Vzz_1e21_V_per_m2": 3.36, "asymmetry": 0.58, "Vzz_axis": "towards a neighbouring Mo", "isotope": "17O", "quadrupole_coupling_size_MHz": 2.08, "highest_NQR_line_MHz": 0.591}, "O5": {"Vzz_1e21_V_per_m2": -1.9, "asymmetry": 0.51, "Vzz_axis": "at 76° to its shortest bond (to Mo)", "isotope": "17O", "quadrupole_coupling_size_MHz": 1.18, "highest_NQR_line_MHz": 0.337}, "O6": {"Vzz_1e21_V_per_m2": -2.34, "asymmetry": 0.08, "Vzz_axis": "at 78° to its shortest bond (to Mo)", "isotope": "17O", "quadrupole_coupling_size_MHz": 1.45, "highest_NQR_line_MHz": 0.434}}}, "structure": {"cell": {"a": 19.447, "b": 6.986, "c": 10.843, "beta": 105.52}, "sites": [["Cs", "8f", 0.1663, 0.4656, 0.0644], ["Zr", "4a", 0, 0, 0], ["Mo", "4e", 0, 0.6111, 0.25], ["Mo", "8f", 0.1311, 0.0966, 0.3207], ["O", "8f", 0.011, 0.2427, 0.8924], ["O", "8f", 0.074, 0.4672, 0.2684], ["O", "8f", 0.077, 0.1404, 0.4316], ["O", "8f", 0.0814, 0.0972, 0.1525], ["O", "8f", 0.1665, 0.1296, 0.8548], ["O", "8f", 0.2036, 0.2484, 0.3471]], "relaxed_in": "r²SCAN", "starting_structure": "a calculated one from the Materials Cloud three-dimensional crystals database, as copied in the data set Massive Atomic Diversity"}, "ground_state": {"method": "r²SCAN", "program": "dft", "energy_above_hull_meV_per_atom": 0, "magnetic_order": "none"}, "notes_on_the_results": {"notes": ["By Löwdin's projections, O1's p orbital along the axis of Vzz holds 1.55 electrons, and the two across it 1.68 each on average; O3's p orbital along the axis of Vzz holds 1.56 electrons, and the two across it 1.67 each on average; O4's p orbital along the axis of Vzz holds 1.55 electrons, and the two across it 1.68 each on average. These counts move charge from anions to cations, so they compare only between sites with like neighbours, and to about 0.03 electron. In our tests an imbalance of under 0.2 electron followed the gradient poorly.", "Where the asymmetry is near 1, Vzz's sign and axis say little."]}, "run_times": {"this_property": ["r²SCAN single point with electric field gradients (36 atoms, 72 k-points): 28 s on 16 vCPUs (AMD EPYC).", "r²SCAN single point (36 atoms, 72 k-points): 33 s on 16 vCPUs (AMD EPYC).", "Together these used 16 vCPU-minutes."]}}